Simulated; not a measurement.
{"film": "hydrogenated amorphous silicon carbide (SiC:H) with 42% H", "guest": "W", "charge": "0", "method": "Plane-wave PAW DFT in our DFT code, at Γ, in fixed periodic cells with one added atom of the guest. Many starts were proposed by a learned potential, and r²SCAN found every structure here, with a cutoff of 330 eV, coarse grids and a held total spin. Energies are single points at those structures, with a free spin and the program's search for lower electronic states, in r²SCAN, r²SCAN+rVV10 and PBEsol at 570 eV, and in HSE06 and DD-PBE0 at 510 eV. (The cutoffs are smooth, and the program's warnings quote their upper ends, 10% higher.) Another method may prefer another site, spin or path than r²SCAN's. DD-PBE0 is PBE0 with 1/ε∞ of exact exchange, here 0.24. A full shell with a wide gap was tested for a magnetic state only in r²SCAN. There is no spin–orbit coupling, and no thermal or zero-point term. A cell's highest filled and lowest empty Kohn–Sham levels are given where they lie at the guest, shifted for its images, which can put them outside the gap.", "cells": "The film is modelled by 5 periodic cells, with no surface, which were chosen from 12 for a low energy and a wide gap. Each was built from chosen groups, with no dangling bond, by Wooten, Winer and Weaire's bond switching on our own rough springs, at a chosen 1.95 g/cm³, so its chemistry is assumed, and a deposited film has more defects. The learned potential PET-MAD-S 1.6 then relaxed each, with or without a brief anneal, and kept whichever of 70 or more local disturbances lowered it, and r²SCAN+rVV10 relaxed it to zero stress. This record uses 3 of them.", "check_against_measurements": "This film and charge haven't been checked. In the method's main check, which it missed, singly charged ions' barriers in SiO₂ and As₂Se₃ were about a quarter too low. Six looser comparisons were from 56% too low to 31% too high, and four disputed or doubtful measurements were missed by factors of 2 to 9.", "known_errors": "Cells' barriers scatter by a median 21% of their mean. A missed chain leaves a barrier too high, and a missed site too low. Searched twice as hard from another seed, 11 barriers under 2.8 eV moved by a mean of 7% (37% at worst). Higher ones are usually too high: 11 moved by a mean of 12% (39% at worst), mostly downwards. The RPA, at r²SCAN's structures, differed from 113 full shells' barriers by a mean of 4%, and VASP's r²SCAN from 14 barriers by 1%. In cells four times as large, 9 barriers at charge +1 moved by a mean of 1.4%, and 3 other saddles weren't found again. Real films have rarer and deeper traps, and other defects, than a few small cells do.", "film_alone": {"atoms_in_a_cell": {"Si": 40, "C": 44, "H": 60}, "density_g_per_cm3": 1.98, "r²SCAN_permittivity_at_Γ_as_a_median_of_three_cells": {"static": 5.76, "optical": 4.25}, "gap_at_Γ_eV": {"r²SCAN": 3.09, "r²SCAN+rVV10": 3.06, "PBEsol": 2.67, "HSE06": 3.7, "DD-PBE0": 4.37}}, "definitions": "A cell's barrier is the highest top on the lowest chain of hops found that takes the guest from its lowest site to a site at least 10 Å away, and counts from the lowest site. The search, in r²SCAN, pulled the guest from the low sites in many directions, ran elastic bands between some of them, converged the saddles that mattered, and relaxed to both sides of each. The other methods were run only at the first site and r²SCAN's one or two highest tops, so they can miss their own highest. It's that atom's own barrier, with no field and no other defect. The charge is the whole cell's, and the barrier has no correction for its images. The film's strain energy is that of its atoms as they stand, with the guest taken away, over the untouched film. Its lasting change compares the last site with the first, each emptied and relaxed. Two of the film's atoms count as bonded up to 0.33 Å over their covalent radii's sum, unless both are Si, Ge, B or P and they share two or more N, O or C neighbours. A bond is listed as broken or made only if their distance also changes by over 0.5 Å, and a metal's contacts with metals, Si or Ge aren't listed.", "this_charge's_mean_energy_over_the_stablest_at_mid-gap_eV": {"r²SCAN": 0.0, "HSE06": 0.0}, "methods_spread_percent_of_r²SCAN's": 9, "methods_agree_on_the_cells'_order": true, "rates": {"about": "log₁₀ of the rate a second of such a move, from each method's mean barrier, with an assumed prefactor of 10¹³ a second, no field, and the film and the charge unchanged. An error of 0.2 eV is 1.5 powers of ten at 400 °C.", "100 °C": {"r²SCAN": -88.2, "r²SCAN+rVV10": -87.6, "PBEsol": -82.9, "HSE06": -91.4, "DD-PBE0": -91.5, "r²SCAN's_slowest_and_fastest_cells": [-99.2, -78.3]}, "400 °C": {"r²SCAN": -43.1, "r²SCAN+rVV10": -42.8, "PBEsol": -40.2, "HSE06": -44.9, "DD-PBE0": -44.9, "r²SCAN's_slowest_and_fastest_cells": [-49.2, -37.6]}}, "by_cell": {"cell 1": {"search": "201 pulls (54 of them drawing together atoms of the film that had lost a bond) and 12 bands met 178 sites and 7 converged saddles, in 13,448 force calls, of which the last 7,640 gained little or nothing.", "r²SCAN": {"lowest_site": {"film's_bonds_changed": {"broken": {"Si–H": 1, "C–H": 1}}, "neighbours_Å": "H 1.68, H 1.69, H 1.75, C 2.11, H 2.19, Si 2.50", "cell's_moment_μB": 0, "highest_filled_level": {"over_the_film's_valence_edge_eV": 0.17, "share_on_the_guest": 0.19}, "lowest_empty_level": {"over_the_film's_valence_edge_eV": 2.25, "share_on_the_guest": 0.34}, "film's_strain_energy_eV": 8.25, "atoms_within_3.6_Å_of_the_guest_xyz": "H 1.55 0.21 -0.62; H 1.06 0.81 1.04; H 0.85 -0.93 1.22; C -1.91 0.64 -0.64; H -0.05 -2.19 0.17; Si 0.95 -0.86 -2.01; Si 0.58 2.32 -0.21; Si -0.79 1.25 -2.01; Si -2.80 -1.01 -0.53; H 2.95 -0.12 0.78; H -1.18 2.54 1.52; C -0.40 -3.22 0.29; C -0.22 3.06 1.43; H 0.38 2.65 2.26; C -2.71 -1.91 1.23; C -0.19 3.00 -1.91"}, "highest_top": {"distance_from_the_lowest_site_Å": 10.0, "film's_bonds_changed_since_then": {"broken": {"Si–H": 2, "Si–C": 2, "C–H": 1}, "made": {"Si–H": 2, "C–H": 2}}, "neighbours_Å": "H 1.71, H 1.75, H 1.76, H 1.97, C 1.98, Si 2.27, H 2.30, H 2.37", "cell's_moment_μB": 0, "highest_filled_level": {"over_the_film's_valence_edge_eV": 1.01, "share_on_the_guest": 0.35}, "film's_strain_energy_eV": 14.61, "atoms_within_3.6_Å_of_the_guest_xyz": "H -0.71 -1.36 -0.76; H -1.60 0.15 0.70; H 1.30 -1.19 -0.13; H 1.15 1.50 0.56; C 1.39 1.31 -0.52; Si -0.28 0.41 -2.21; H 1.07 -0.89 1.83; H -1.03 2.10 -0.33; H 0.54 1.98 1.81; Si 2.72 -0.41 -0.60; H 0.59 -2.71 1.02; H -1.44 -0.13 2.70; H 0.58 -1.74 -2.53; Si 0.84 -0.10 3.09; C 1.18 1.66 2.63; C 0.57 -0.86 -3.18; H -1.82 -2.35 1.75; Si -0.95 3.06 -1.50"}, "hops": [{"top_eV": 5.63, "top_is": "the highest point of a pull or a band, as no saddle converged", "neighbours_at_the_top_Å": "H 1.65, H 1.65, H 1.69, H 1.95, Si 2.19", "next_site_eV": 4.05, "neighbours_there_Å": "H 1.66, H 1.69, H 1.71, H 1.81, H 2.12, Si 2.46, H 2.52, Si 2.70", "guest_moves_Å": 2.3, "film's_largest_move_Å": 2.9}, {"top_eV": 7.75, "top_is": "the highest point of a pull or a band, as no saddle converged", "neighbours_at_the_top_Å": "H 1.64, H 1.67, H 1.69, H 1.71, C 1.97, H 2.01, H 2.02, H 2.16", "next_site_eV": 6.82, "neighbours_there_Å": "H 1.61, H 1.64, H 1.67, H 1.68, C 2.06, H 2.16, H 2.33", "guest_moves_Å": 2.2, "film's_largest_move_Å": 2.3}, {"top_eV": 8.06, "top_is": "the highest point of a pull or a band, as no saddle converged", "neighbours_at_the_top_Å": "H 1.66, H 1.66, H 1.67, H 1.69, H 2.03, H 2.12, H 2.49, Si 2.50", "next_site_eV": 4.89, "neighbours_there_Å": "H 1.65, H 1.68, H 1.69, H 1.77, C 2.03", "guest_moves_Å": 3.7, "film's_largest_move_Å": 4.6, "lesser_sites_passed": 4}, {"top_eV": 5.98, "neighbours_at_the_top_Å": "H 1.69, H 1.70, H 1.70, H 1.78, Si 2.50", "next_site_eV": 5.59, "neighbours_there_Å": "H 1.68, H 1.68, H 1.70, H 2.12, H 2.23, Si 2.40", "guest_moves_Å": 0.4, "film's_largest_move_Å": 2.0, "lesser_sites_passed": 1}, {"top_eV": 7.12, "neighbours_at_the_top_Å": "H 1.68, H 1.68, H 1.70, H 1.82, H 2.38, Si 2.40", "next_site_eV": 5.86, "neighbours_there_Å": "H 1.68, H 1.69, H 1.71, H 1.71, H 2.23, Si 2.38", "guest_moves_Å": 0.3, "film's_largest_move_Å": 1.9}, {"top_eV": 8.31, "neighbours_at_the_top_Å": "H 1.71, H 1.75, H 1.76, H 1.97, C 1.98, Si 2.27, H 2.30, H 2.37", "next_site_eV": 7.33, "neighbours_there_Å": "H 1.66, H 1.67, H 1.67, C 2.03, H 2.09, Si 2.45, Si 2.64", "guest_moves_Å": 2.1, "film's_largest_move_Å": 2.7, "lesser_sites_passed": 1}], "film's_bonds_changed_at_the_end": {"broken": {"Si–H": 2, "Si–C": 2, "C–H": 1}, "made": {"Si–H": 1, "C–H": 2}}, "lasting_change_in_the_film_eV": 4.71}}, "cell 2": {"search": "205 pulls (68 of them drawing together atoms of the film that had lost a bond) and 9 bands met 175 sites and 12 converged saddles, in 14,447 force calls, of which the last 7,604 gained little or nothing.", "r²SCAN": {"lowest_site": {"film's_bonds_changed": {"broken": {"Si–C": 1, "Si–H": 1, "C–H": 1}, "made": {"Si–H": 1}}, "neighbours_Å": "H 1.70, H 1.71, H 1.86, H 1.89, C 2.16, C 2.38, Si 2.42", "cell's_moment_μB": 0, "highest_filled_level": {"over_the_film's_valence_edge_eV": 0.95, "share_on_the_guest": 0.43}, "lowest_empty_level": {"over_the_film's_valence_edge_eV": 2.51, "share_on_the_guest": 0.3}, "film's_strain_energy_eV": 7.68, "atoms_within_3.6_Å_of_the_guest_xyz": "H -0.42 1.12 1.21; H -1.69 0.10 0.20; H -0.94 1.48 -0.60; H -0.67 -0.71 1.62; C 1.08 0.40 -1.83; C 0.98 -2.15 0.32; Si 1.87 1.20 0.94; Si -0.05 1.90 -1.82; Si -0.49 -2.26 1.44; H -1.14 -2.02 -1.64; H -0.14 0.09 3.10; Si 0.50 -0.84 -3.06; Si 2.81 -1.70 0.62; C -1.15 -1.66 -2.67; H 1.49 1.70 2.52; H -2.93 1.42 0.97; H -2.81 -1.84 0.64; C 3.10 -0.09 1.69; H 0.74 -1.42 3.16"}, "highest_top": {"distance_from_the_lowest_site_Å": 8.2, "film's_bonds_changed_since_then": {"broken": {"Si–C": 3, "Si–H": 2}, "made": {"Si–H": 2, "Si–C": 1, "C–C": 1}}, "neighbours_Å": "H 1.68, H 1.69, H 1.70, H 1.97, H 2.23", "cell's_moment_μB": 2.0, "guest's_Hirshfeld_moment_μB": 1.08, "film's_strain_energy_eV": 11.91, "atoms_within_3.6_Å_of_the_guest_xyz": "H -1.15 1.11 -0.52; H -0.36 -1.65 0.13; H -0.86 0.16 1.46; H -0.49 -0.21 -1.90; H 1.73 1.25 0.63; C 0.45 0.11 -2.44; Si 0.69 -0.56 2.35; Si -2.43 -0.76 -0.68; C 2.06 1.66 -0.34; Si 2.16 0.50 -1.85; H 1.48 2.55 -0.58; H -1.47 2.25 1.60; H 0.10 0.97 -3.01; C 2.36 -1.08 1.82; H -0.81 2.97 -1.03; H 0.50 1.94 2.56; Si 2.03 -2.45 -0.86; H -2.24 -2.04 -1.45; H -0.35 -2.91 -1.74; C 1.07 1.17 3.09; H -1.49 1.66 -2.76; C 0.65 -2.78 -2.16; C -0.42 -1.97 2.98"}, "hops": [{"top_eV": 4.45, "neighbours_at_the_top_Å": "H 1.71, H 1.74, H 1.80, H 1.88, H 2.12, C 2.24, Si 2.52, Si 2.61", "next_site_eV": 2.15, "neighbours_there_Å": "H 1.71, H 1.73, H 1.79, H 1.87, H 2.12, C 2.25, Si 2.54, Si 2.62", "guest_moves_Å": 3.0, "film's_largest_move_Å": 2.5, "lesser_sites_passed": 2}, {"top_eV": 4.99, "top_is": "the highest point of a pull or a band, as no saddle converged", "neighbours_at_the_top_Å": "H 1.69, H 1.71, H 1.74, H 1.89, H 1.99, C 2.08, Si 2.47", "next_site_eV": 2.33, "neighbours_there_Å": "H 1.69, H 1.70, C 2.04, H 2.06, H 2.12, C 2.21, Si 2.49", "guest_moves_Å": 0.9, "film's_largest_move_Å": 2.3}, {"top_eV": 6.53, "neighbours_at_the_top_Å": "H 1.65, H 1.70, C 2.21, H 2.34, Si 2.39, Si 2.43, C 2.60", "next_site_eV": 4.9, "neighbours_there_Å": "H 1.71, H 1.73, H 1.76, H 2.16, C 2.43, Si 2.48, C 2.66", "guest_moves_Å": 3.0, "film's_largest_move_Å": 3.0, "lesser_sites_passed": 5}, {"top_eV": 6.76, "neighbours_at_the_top_Å": "H 1.68, H 1.69, H 1.70, H 1.97, H 2.23", "next_site_eV": 5.06, "neighbours_there_Å": "H 1.66, H 1.66, H 1.71, H 1.87, H 1.92, H 2.21, H 2.36", "guest_moves_Å": 3.3, "film's_largest_move_Å": 2.3}, {"top_eV": 6.61, "top_is": "the highest point of a pull or a band, as no saddle converged", "neighbours_at_the_top_Å": "H 1.69, H 1.70, H 1.86, H 2.01, H 2.05, H 2.12, H 2.41, Si 2.42, H 2.43", "next_site_eV": 3.68, "neighbours_there_Å": "H 1.70, H 1.71, H 1.72, H 1.76, H 2.14, Si 2.41, Si 2.46, C 2.50", "guest_moves_Å": 1.5, "film's_largest_move_Å": 1.6, "lesser_sites_passed": 2}, {"top_eV": 5.07, "neighbours_at_the_top_Å": "H 1.66, H 1.76, H 1.79, H 1.83, C 2.34, Si 2.39", "next_site_eV": 3.47, "neighbours_there_Å": "H 1.70, H 1.73, H 1.74, H 1.94, C 2.17, C 2.21, Si 2.38, Si 2.44, C 2.76", "guest_moves_Å": 1.5, "film's_largest_move_Å": 1.6, "lesser_sites_passed": 1}], "film's_bonds_changed_at_the_end": {"broken": {"Si–C": 2, "Si–Si": 1, "Si–H": 3, "C–H": 1}, "made": {"Si–H": 3, "Si–C": 1, "C–C": 1}}, "lasting_change_in_the_film_eV": 0.01}}, "cell 3": {"search": "7 paths that a learned potential proposed, 242 pulls (86 of them drawing together atoms of the film that had lost a bond) and 6 bands met 250 sites and 32 converged saddles, in 18,421 force calls, of which the last 8,305 gained little or nothing.", "r²SCAN": {"lowest_site": {"film's_bonds_changed": {"broken": {"Si–C": 3, "Si–H": 1}, "made": {"Si–C": 1, "C–C": 1}}, "neighbours_Å": "H 1.68, H 1.69, H 2.08, H 2.20, H 2.24, Si 2.31", "cell's_moment_μB": 0, "highest_filled_level": {"over_the_film's_valence_edge_eV": 0.28, "share_on_the_guest": 0.3}, "lowest_empty_level": {"over_the_film's_valence_edge_eV": 2.09, "share_on_the_guest": 0.32}, "film's_strain_energy_eV": 4.5, "atoms_within_3.6_Å_of_the_guest_xyz": "H -1.59 0.30 -0.46; H -0.25 0.99 -1.35; H -0.45 -1.10 1.71; H -0.94 -1.52 -1.29; H 0.86 -1.39 -1.53; Si 0.44 1.29 1.86; C 0.02 -2.07 -1.26; Si -1.94 0.68 1.40; Si 1.43 1.85 -0.89; C 0.22 -1.99 1.88; H 1.22 -1.58 2.09; Si 0.40 -3.10 0.35; H 2.97 0.08 1.16; H 1.91 1.47 -2.28; H -2.49 -1.80 1.46; C -1.03 1.26 3.01; H -2.61 1.09 -1.94; H 2.63 -0.54 -2.23; H -0.55 1.75 -3.01; C -2.98 -0.87 1.76"}, "highest_top": {"distance_from_the_lowest_site_Å": 6.8, "film's_bonds_changed_since_then": {"broken": {"Si–C": 2, "Si–H": 2, "C–C": 1, "C–H": 1}, "made": {"Si–C": 3, "Si–Si": 1, "Si–H": 1}}, "neighbours_Å": "H 1.65, H 1.66, H 1.67, H 1.67, H 1.99, H 2.02, C 2.03", "cell's_moment_μB": 0.0, "guest's_Hirshfeld_moment_μB": 0.56, "highest_filled_level": {"over_the_film's_valence_edge_eV": 0.32, "share_on_the_guest": 0.24}, "lowest_empty_level": {"over_the_film's_valence_edge_eV": 1.38, "share_on_the_guest": 0.17}, "film's_strain_energy_eV": 16.69, "atoms_within_3.6_Å_of_the_guest_xyz": "H -1.36 0.89 -0.25; H -0.01 -1.64 0.25; H -1.31 -0.53 0.89; H -0.11 0.59 -1.56; H -1.04 -1.20 -1.20; H -0.04 1.18 1.63; C 1.00 1.35 1.15; H 0.72 2.02 0.28; H 1.54 -2.68 -0.32; H 0.16 -2.54 1.80; Si -2.58 -1.38 -1.44; H 3.12 -0.98 -0.23; H -1.55 2.80 1.33; H -3.46 0.56 0.00; C 3.26 -0.55 -1.23; H -3.02 0.97 -1.65"}, "hops": [{"top_eV": 2.52, "neighbours_at_the_top_Å": "H 1.67, H 2.11, H 2.15, H 2.21, H 2.29, Si 2.47, Si 2.55, Si 2.57", "next_site_eV": 0.1, "neighbours_there_Å": "H 1.67, H 1.67, H 1.69, H 2.13, H 2.15, H 2.26, Si 2.56", "guest_moves_Å": 0.1, "film's_largest_move_Å": 2.1, "lesser_sites_passed": 2}, {"top_eV": 5.22, "top_is": "the highest point of a pull or a band, as no saddle converged", "neighbours_at_the_top_Å": "H 1.67, H 1.68, H 1.69, H 2.03, H 2.08, Si 2.40, H 2.50", "next_site_eV": 3.18, "neighbours_there_Å": "H 1.65, H 1.66, H 1.69, H 1.69, C 2.19, C 2.20, Si 2.49, H 2.49", "guest_moves_Å": 4.1, "film's_largest_move_Å": 4.1, "lesser_sites_passed": 4}, {"top_is": "the highest point of a pull or a band, as no saddle converged", "neighbours_at_the_top_Å": "H 1.65, H 1.66, H 1.67, H 1.67, H 1.99, H 2.02, C 2.03", "next_site_eV": 3.22, "neighbours_there_Å": "H 1.67, H 1.67, H 1.68, H 1.69, H 1.92, C 2.06, H 2.41, Si 2.68", "guest_moves_Å": 1.8, "film's_largest_move_Å": 3.6}, {"top_eV": 6.98, "top_is": "the highest point of a pull or a band, as no saddle converged", "neighbours_at_the_top_Å": "H 1.67, H 1.69, H 1.74, H 1.89, H 1.93, Si 2.33, C 2.50, H 2.52", "next_site_eV": 3.45, "neighbours_there_Å": "H 1.66, H 1.68, H 1.68, H 1.71, Si 2.38, Si 2.47, C 2.54, C 2.63", "guest_moves_Å": 1.2, "film's_largest_move_Å": 2.4}, {"top_eV": 5.8, "top_is": "the highest point of a pull or a band, as no saddle converged", "neighbours_at_the_top_Å": "H 1.69, H 1.70, H 1.72, H 1.76, H 1.81, H 1.95, H 2.12, H 2.20", "next_site_eV": 4.14, "neighbours_there_Å": "H 1.67, H 1.67, H 1.67, H 1.83, H 1.84, H 1.84, H 1.98", "guest_moves_Å": 2.8, "film's_largest_move_Å": 3.7, "lesser_sites_passed": 2}, {"top_eV": 5.61, "neighbours_at_the_top_Å": "H 1.64, H 1.69, H 1.71, H 1.78, H 2.01, C 2.30", "next_site_eV": 4.86, "neighbours_there_Å": "H 1.66, H 1.66, H 1.71, C 2.04, Si 2.37, Si 2.72", "guest_moves_Å": 3.5, "film's_largest_move_Å": 4.0, "lesser_sites_passed": 1}], "film's_bonds_changed_at_the_end": {"broken": {"Si–C": 2, "Si–H": 4, "C–C": 1, "C–H": 1}, "made": {"Si–C": 3, "Si–Si": 1, "Si–H": 3, "C–H": 1}}, "lasting_change_in_the_film_eV": 2.9}}}, "doubts": ["Some of these results are doubtful; see the notes after them."], "notes_on_the_results": {"doubts": ["In cell 1 the guest leaves the film damaged, so a lower way probably exists, which may be a collective one.", "At the highest top in cell 2, the state in r²SCAN, r²SCAN+rVV10, PBEsol, HSE06 and DD-PBE0 has a moment of about 2 μB, but the structure was found with 0.", "At the highest top in cell 3, the state in r²SCAN, r²SCAN+rVV10, HSE06 and DD-PBE0 has opposite spins on different atoms, but the structure was found without spin.", "The highest top in cell 3 is the highest point of a pull or a band, as no saddle converged, so it's rough.", "In cell 3 the guest leaves the film damaged, so a lower way probably exists, which may be a collective one."]}, "run_times": ["further relaxations at one charge, in r²SCAN at the searches' cutoff, in our DFT code, 3 runs (145 atoms): 89 to 109 s each on one H100.", "a stretch of the search for hops, in r²SCAN at the searches' cutoff, in our DFT code, 6 runs (145 atoms): 326 to 1,240 s each on one H100.", "searches for saddles and their ends with a learned potential, and not DFT, 6 runs (145 atoms): 362 to 790 s each on one shared H100.", "single points in r²SCAN, with the search for lower states, in our DFT code, 12 runs (144 to 145 atoms): 98 to 1,222 s each on 8 vCPUs (AMD EPYC 9755, Intel Xeon 6975P-C).", "single points in r²SCAN, then r²SCAN+rVV10, then PBEsol, with the search for lower states, in our DFT code, 7 runs (145 atoms): 208 to 466 s each on 8 vCPUs (AMD EPYC 9755, Intel Xeon 6975P-C).", "single points in HSE06, then DD-PBE0, with the search for lower states, in our DFT code, 7 runs (145 atoms): 25 to 45 s each on one H100.", "relaxations of the film with the guest taken out, in r²SCAN at the searches' cutoff, in our DFT code, 3 runs (144 atoms): 407 to 555 s each on 4 vCPUs (AMD EPYC 9755).", "saddles from proposed paths, in r²SCAN at the searches' cutoff, in our DFT code (145 atoms): 207 s on one H100."]}